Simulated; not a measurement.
{"formula": "La4Rh3", "space_group": "I-43d", "property": "dilute substitutional solute", "of": {"solute": "Zr"}, "method": {"name": "r²SCAN supercell, relaxed in a fixed cell and corrected for its strain", "program": "dft", "known_error": "In pure non-magnetic metals, plain r²SCAN missed 22 measured heats of solution by 0.13 eV on average and up to 0.5, 32 changes of volume by 0.6 Å³ and up to 3.8, with transition metals' the worst, and 18 bindings with a vacancy by 0.07 eV and up to 0.2, and all three heats at saturation were 0.3 to 0.7 eV too high; no compound was checked."}, "notes": ["One atom of Zr took the place of one of La or Rh in a supercell of 56 atoms that repeats every 12.7 Å, and the atoms were relaxed in the fixed cell. Each of two unlike sites was calculated."], "caution": "Some of these results are doubtful; see the notes after them.", "values": {"replaces": "La", "heat_of_solution_from_its_element_eV": 0.08, "chemical_potential_of_the_replaced_atom_for_that_heat_from_its_element_eV": -0.28, "heat_of_solution_at_saturation_eV": 0.46, "change_of_volume_Å3_per_solute_atom": -5.5}, "structure": {"cell": {"a": 8.989}, "sites": [["La", "16c", 0.0535, 0.0535, 0.0535], ["Rh", "12a", 0.375, 0, 0.25]], "relaxed_in": "r²SCAN", "starting_structure": "a measured one from the Crystallography Open Database"}, "ground_state": {"method": "r²SCAN", "program": "dft", "energy_above_hull_meV_per_atom": 0, "magnetic_order": "none"}, "notes_on_the_results": {"notes": ["Its heat of solution on La is 0.08 eV, counted from ω-Zr (space group P6/mmm, lower in r²SCAN than its usual form). That is for the growth of the host that favours the solute most, with a chemical potential, counted from the element at 0 K, of −0.28 eV for La, in equilibrium with solid LaRh from Alexandria. The heat would be 2.13 eV on Rh, in the growth that favours each. So those differences needn't be site preferences. The Zr prefers the site of La to that of Rh by 2.14 eV where the host is grown poorest in La, and the site of La to that of Rh by 1.97 eV where it is poorest in Rh. At saturation the heat on La is 0.46 eV, with chemical potentials, counted from the elements at 0 K, of −0.30 eV for Zr and −0.21 eV for La, in equilibrium with solid La₅Rh₃ from Alexandria and solid ZrRh from the Materials Project. That heat depends on how stable solid La₅Rh₃ really is, for which only a predicted structure was used. The higher the heat at saturation, the less dissolves.", "With the Zr on La, relaxing moves the nearest atoms: 3 Rh by 0.13 Å inwards. The Zr ends 0.14 Å off the site, and as nearest neighbours has 6 Rh at 2.64 to 2.84 Å. By the cell's stress and the host's bulk modulus, each atom of Zr would shrink the crystal by 5.5 Å³, or 21% of a mean atom's volume. The Zr has next to no moment.", "On Rh the Zr would change the volume by +20.7 Å³, ends 1.17 Å off the site, has a moment of 0.42 μB, and has 6 La at 2.93 to 3.35 Å and 4 Rh at 2.94 to 3.22 Å.", "No site between the atoms was calculated. Each cell was relaxed again after the Zr had been pushed 0.3 Å off its place, so that no symmetry could hold it. That lowered the cell's energy by 0.14 eV for the lone Zr on Rh, and the results above are for that form. A lower form may still have been missed. Zero-point motion and the entropy of vibrations are left out."]}, "run_times": {"this_property": ["Choice of a supercell: 3 s on 16 vCPUs (AMD EPYC).", "r²SCAN single point, 3 runs (14 atoms, 500 k-points): 41 to 45 s each on 4 vCPUs (AMD EPYC), summing to 2.1 min.", "r²SCAN single point, 5 runs (56 atoms): from 60 s (16 k-points, spin-polarised) to 6.4 min (5×5×5 k-mesh, spin-polarised) on 16 vCPUs (AMD EPYC), summing to 18 min.", "r²SCAN single point (56 atoms, 5×5×5 k-mesh, spin-polarised): 21 min on 32 vCPUs (AMD EPYC).", "r²SCAN relaxation in a fixed cell, 8 runs (56 atoms, 16 k-points): from 46 s (4 steps) to 16 min (spin-polarised, 12 steps) on 16 vCPUs (AMD EPYC), summing to 28 min.", "Together these used 23 vCPU-hours.", "Its runs, timed or not, include those on the perfect crystal, but not any shared ones behind its elements' energies and its competing phases."]}}